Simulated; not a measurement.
{"formula": "InAlO3", "space_group": "P6_3/mmc", "property": "point defect", "of": {"defect": "Sn on In's site"}, "method": {"name": "HSE06 supercell at one k-point, with the atoms held where r²SCAN left them after a search in PBEsol, and corrected for its size", "program": "VASP 6.6.1, with our DFT code for the band gap and the permittivities, and pydefect 0.10.1 for the correction", "known_error": "Twenty donors' levels were 0.13 eV from measured ones on average, but the eight deeper than 0.1 eV were 0.3 off and the worst 1.2."}, "notes": ["Charges from +1 to −1 were calculated, in a supercell of 90 atoms whose images lie 9.8 Å apart. There, at one mean-value k-point, away from Γ, VASP relaxed ten defect structures with PBEsol, and then, with r²SCAN, the best at each charge that the defect held. A relaxation stops, often at its first step in the second functional, once it is predicted to gain under 4 meV more in the first or 8 meV in the second, and that gain is counted. One that runs out of steps may have up to 50 meV left. The size correction (after Kumagai and Oba) uses a static permittivity of 8.9 to 11.7 by axis.", "Only the nearest neighbours are listed, so longer bonds may be left out.", "The remaining notes are on the crystal's structure and ground state.", "The gap in r²SCAN is typically 20 to 30% too narrow, by our tests."], "caution": "Some of these results are doubtful; see the notes after them.", "structure": {"cell": {"a": 3.251, "c": 11.871}, "sites": [["In", "2a", 0, 0, 0], ["Al", "2c", "1/3", "2/3", 0.25], ["O", "2b", 0, 0, 0.25], ["O", "4f", "1/3", "2/3", 0.0917]], "relaxed_in": "r²SCAN", "starting_structure": "a calculated one from the Materials Project"}, "values": {"host_band_gap_eV": 4.05, "stable_charges": [1, 0], "further_charges_may_be_stable": true, "transition_levels": [{"charges": "+1/0", "above_valence_band_eV": 4.01, "below_conduction_band_eV": 0.04, "kind": "shallow donor"}]}, "ground_state": {"method": "r²SCAN", "program": "our DFT code", "energy_above_hull_meV_per_atom": 32, "magnetic_order": "none"}, "notes_on_the_results": {"notes": ["VASP then ran HSE06 on two of the defect's structures and on the perfect cell, with the atoms held. Those are the states that were stable in r²SCAN or might become so, and the hybrid hasn't tested any other charge. The valence-band top is the perfect cell's highest level, moved by r²SCAN's step from its k-point to the true top, and the gap of 4.1 eV is HSE06's by our DFT code.", "As the Fermi level rises through the gap, the defect's charge goes from +1 to 0. (+1/0) is shallow: no deeper state of its electron was found, and a hydrogen-like model with a calculated band mass of 0.3 free-electron masses binds it by roughly 0.042 eV. No negative state was found to be stable in the gap (but no starting structure put a second electron into the first one's distortion).", "Counting from the valence-band top, the study from r²SCAN's energies, in the same gap, has (+1/0) at 3.98 eV. That study's energy at a charge of 0 isn't plain r²SCAN's, whose self-interaction tends to spread a carrier. The trapped electron's energy is taken from its orbital, as calculated in the same structure without that carrier. Not all of that study's levels are settled.", "At a charge of +1, it has 6 O at 2.08 Å, where In had 6 O at 2.17 Å.", "At a charge of −1 the extra electrons spread widely from each of the search's usual starting structures that settled in PBEsol, whose conduction band lies too low. So three distorted starting structures were relaxed again at a k-point where that band lies 1.21 eV higher. The lowest structure that kept those electrons localised was relaxed in r²SCAN at the usual k-point, and kept them there too.", "A shallow level's depth isn't the hybrid's own, since the model takes its mass and permittivity from the study in r²SCAN. HSE06 often makes so wide a gap too narrow, by a few tenths of an eV or, in the widest, by over 2 eV, so levels may lie further from one edge or both than is given, and one just inside the true gap may be missed.", "The remaining notes are on the crystal's structure and ground state.", "An estimate puts this formula's other structure higher. It rests on a stored DFT result in our DFT code's r²SCAN+rVV10, shifted by a fit to the scale of our DFT code's r²SCAN. Only the shift depends on a structure that a learned potential relaxed."]}, "run_times": {"this_property": ["Our DFT code, r²SCAN single point (10 atoms, 98 k-points): 3 s on 4 vCPUs (AMD EPYC 9R45).", "Our DFT code, HSE06 single point with band energies (10 atoms, 72 k-points, bands at 1 k-point): 7 s on 16 vCPUs (AMD EPYC).", "Our DFT code, r²SCAN single point with band energies (10 atoms, 243 k-points, bands at 4 k-points): 6 s on 4 vCPUs (AMD EPYC 7R13).", "Our DFT code, r²SCAN DFPT Γ-point phonons, permittivity and Born charges with their ground state (10 atoms, 98 k-points, further k-points of its own for the field's response): 20 s on 4 vCPUs (AMD EPYC 9R45).", "pydefect, finite-size charge corrections, 15 runs: 2 to 3 s each on 4 vCPUs, summing to 35 s.", "Its runs, timed or not, include those on the perfect crystal, and the semilocal search for the defect's structures."]}}